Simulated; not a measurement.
{"formula": "BaCaNi", "space_group": "C2/m", "property": "magnetic ground state among collinear orders", "method": {"name": "r²SCAN+rVV10", "program": "dft", "known_error": "On metals of V to Ni other than oxides and halides in our tests, it told rightly whether a magnet has a net moment or is an antiferromagnet in 82 of 96, made strong magnets' net moments 14% too large on average, and gave moments to 13 of 22 that have no magnetic order. Its competing phases and elements may have used any of our builds. Put on one zero, their energies agreed within 0.13 meV per atom in nine of ten, but about one magnetic run in fifty ended in another state."}, "notes": ["The moments are spins alone, and a site's is that within a sphere whose radius is about 0.4 of its atom's shortest bond."], "caution": "Some of these results are doubtful; see the notes after them.", "values": {"magnetic_order": "ferromagnetic", "kind_of_order_is_decided_in_this_method": false, "net_moment_μB_per_formula_unit": 0.12, "magnetisation_T": 0.014, "site_moments_μB": {"Ni": 0.1}, "spin_polarisation_at_fermi_level_percent": -20, "list_of_orders": [{"order": "spins opposed in all of the Ni–Ni pairs at 6.07 Å", "energy_meV_per_magnetic_atom": -2.2}, {"order": "parallel spins", "energy_meV_per_magnetic_atom": -2.2}, {"order": "no moments", "energy_meV_per_magnetic_atom": 0}]}, "structure": {"cell": {"a": 15.255, "b": 4.107, "c": 6.751, "beta": 100.75}, "sites": [["Ba", "4i", 0.1509, 0, 0.2975], ["Ca", "4i", 0.4025, 0, 0.2048], ["Ni", "4i", 0.2388, 0, 0.9177]], "relaxed_in": "r²SCAN+rVV10", "starting_structure": "a calculated one from the Alexandria database"}, "ground_state": {"method": "r²SCAN+rVV10", "program": "dft", "energy_above_hull_meV_per_atom": 88}, "notes_on_the_results": {"notes": ["By their coarse meshes of k-points, the list's energies can be several meV off.", "The polarisation is averaged over about 0.1 eV, and is negative since it favours the minority spin.", "Another structure of this formula, one from Alexandria in space group P2_1/m, lies 20 meV per atom below the crystal.", "The magnetic order is undecided, since the lowest states are too close to rank with confidence. The values are for one of them. DFT often gives a metal weak moments that the real one lacks, so this one's may not be real.", "This is the lowest state found from 13 collinear starts. The list's distances and energies, per Ni, are from rougher runs with fewer k-points, on the structure relaxed from parallel spins. With the full k-points, and relaxed only where that promised a gain, the best other state lies 1.0 meV per Ni higher."]}}